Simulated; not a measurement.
{"formula": "CuMn2O4", "space_group": "I4_1/amd", "property": "shifts of the vibrations at Γ with pressure", "method": {"name": "harmonic modes at Γ, from force constants by displacements in r²SCAN+U, in cells with 2% less and more volume, with the shape and atoms relaxed, in the same magnetic order", "program": "The DFT code, with our own scripts for the modes and their slopes", "known_error": "In our only test on a metal, Sb, the slope was nearly twice the measured one, while in 14 insulators without moments, half of 62 measured slopes, all under 10 cm⁻¹ per GPa, were met within 0.4."}, "notes": ["A Grüneisen parameter is −d ln ν/d ln V, and a slope is that times the frequency over the bulk modulus, both at zero pressure and 0 K.", "A line whose frequency is imaginary or zero is given no shift.", "In our tests, two codes' Grüneisen parameters differed by up to 0.15 for lines above 170 cm⁻¹, and mostly by up to 0.4 for those from 90 to 150, and none under 90 was compared. For a line near 90 cm⁻¹ that pressure softens fast, they were −5.9 and −4.4.", "A negative frequency is an imaginary one.", "The k-points can move a metal's low modes far: in our tests a denser mesh raised one by half in one metal, and made a large imaginary one real in another.", "The remaining notes are on the crystal's structure and ground state.", "r²SCAN binds monovalent Cu in oxides too weakly against divalent Cu and the metal, by about 0.1 eV for each Cu atom in our test against measurement. So it makes Cu₂O unstable against CuO and Cu, though the real one is stable.", "r²SCAN+U can choose the wrong magnetic order, or give one to a crystal that really has none.", "With a U, an order of the d orbitals can distort a crystal far more than it really does."], "caution": "Some of these results are doubtful; see the notes after them.", "structure": {"origin_choice": 2, "cell": {"a": 5.797, "c": 8.796}, "sites": [["Cu", "4a", 0, 0.75, 0.125], ["Mn", "8d", 0, 0, 0.5], ["O", "16h", 0, 0.0261, 0.2574]], "relaxed_in": "r²SCAN+U (U = 1.7 eV on Mn)", "starting_structure": "a calculated one from the Materials Project"}, "values": {"highest_mode_slope_cm-1_per_GPa": null, "highest_mode_gruneisen_parameter": null, "least_gruneisen_parameter_of_modes_from_50_cm-1": null, "modes": [{"frequency_cm-1": -116, "symmetry": "B1g", "allowed_in": "Raman", "gruneisen_parameter": null, "slope_cm-1_per_GPa": null, "kinetic_energy_and_motion": "O 90%"}, {"frequency_cm-1": 78, "symmetry": "Eg", "allowed_in": "Raman", "gruneisen_parameter": null, "slope_cm-1_per_GPa": null, "kinetic_energy_and_motion": "O 89%; stretches Mn–O"}, {"frequency_cm-1": 141, "symmetry": "Eu", "allowed_in": "infrared", "gruneisen_parameter": null, "slope_cm-1_per_GPa": null, "kinetic_energy_and_motion": "Mn 79%, O 17%"}, {"frequency_cm-1": 150, "symmetry": "A2u", "allowed_in": "infrared", "gruneisen_parameter": null, "slope_cm-1_per_GPa": null, "kinetic_energy_and_motion": "Cu 69%, Mn 23%"}, {"frequency_cm-1": 157, "symmetry": "B1g", "allowed_in": "Raman", "gruneisen_parameter": null, "slope_cm-1_per_GPa": null, "kinetic_energy_and_motion": "Cu 89%"}, {"frequency_cm-1": 159, "symmetry": "Eg", "allowed_in": "Raman", "gruneisen_parameter": null, "slope_cm-1_per_GPa": null, "kinetic_energy_and_motion": "Cu 87%"}, {"frequency_cm-1": 160, "symmetry": "Eu", "allowed_in": "infrared", "gruneisen_parameter": null, "slope_cm-1_per_GPa": null, "kinetic_energy_and_motion": "Cu 56%, Mn 33%"}, {"frequency_cm-1": 199, "symmetry": "B1u", "allowed_in": "neither Raman nor infrared", "gruneisen_parameter": null, "slope_cm-1_per_GPa": null, "kinetic_energy_and_motion": "Mn 81%, O 19%"}, {"frequency_cm-1": 248, "symmetry": "B2u", "allowed_in": "neither Raman nor infrared", "gruneisen_parameter": null, "slope_cm-1_per_GPa": null, "kinetic_energy_and_motion": "Mn 99%"}, {"frequency_cm-1": 261, "symmetry": "A1g", "allowed_in": "Raman", "gruneisen_parameter": null, "slope_cm-1_per_GPa": null, "kinetic_energy_and_motion": "O 100%; stretches Mn–O"}, {"frequency_cm-1": 279, "symmetry": "Eu", "allowed_in": "infrared", "gruneisen_parameter": null, "slope_cm-1_per_GPa": null, "kinetic_energy_and_motion": "Mn 69%, O 21%"}, {"frequency_cm-1": 282, "symmetry": "A1u", "allowed_in": "neither Raman nor infrared", "gruneisen_parameter": null, "slope_cm-1_per_GPa": null, "kinetic_energy_and_motion": "Mn 93%"}, {"frequency_cm-1": 312, "symmetry": "A2g", "allowed_in": "neither Raman nor infrared", "gruneisen_parameter": null, "slope_cm-1_per_GPa": null, "kinetic_energy_and_motion": "O 100%; stretches Mn–O"}, {"frequency_cm-1": 326, "symmetry": "A2u", "allowed_in": "infrared", "gruneisen_parameter": null, "slope_cm-1_per_GPa": null, "kinetic_energy_and_motion": "O 62%, Mn 36%; stretches Mn–O"}, {"frequency_cm-1": 337, "symmetry": "B2g", "allowed_in": "Raman", "gruneisen_parameter": null, "slope_cm-1_per_GPa": null, "kinetic_energy_and_motion": "O 100%; stretches Mn–O"}, {"frequency_cm-1": 378, "symmetry": "Eu", "allowed_in": "infrared", "gruneisen_parameter": null, "slope_cm-1_per_GPa": null, "kinetic_energy_and_motion": "O 87%; stretches Mn–O"}, {"frequency_cm-1": 379, "symmetry": "A2u", "allowed_in": "infrared", "gruneisen_parameter": null, "slope_cm-1_per_GPa": null, "kinetic_energy_and_motion": "Mn 75%, O 21%"}, {"frequency_cm-1": 406, "symmetry": "Eg", "allowed_in": "Raman", "gruneisen_parameter": null, "slope_cm-1_per_GPa": null, "kinetic_energy_and_motion": "O 97%; stretches Cu–O and Mn–O"}, {"frequency_cm-1": 417, "symmetry": "B2u", "allowed_in": "neither Raman nor infrared", "gruneisen_parameter": null, "slope_cm-1_per_GPa": null, "kinetic_energy_and_motion": "Mn 58%, O 42%"}, {"frequency_cm-1": 444, "symmetry": "B1u", "allowed_in": "neither Raman nor infrared", "gruneisen_parameter": null, "slope_cm-1_per_GPa": null, "kinetic_energy_and_motion": "O 81%, Mn 19%; stretches Mn–O"}, {"frequency_cm-1": 470, "symmetry": "Eu", "allowed_in": "infrared", "gruneisen_parameter": null, "slope_cm-1_per_GPa": null, "kinetic_energy_and_motion": "O 69%, Mn 31%; stretches Mn–O"}, {"frequency_cm-1": 471, "symmetry": "B2u", "allowed_in": "neither Raman nor infrared", "gruneisen_parameter": null, "slope_cm-1_per_GPa": null, "kinetic_energy_and_motion": "O 66%, Mn 34%"}, {"frequency_cm-1": 488, "symmetry": "Eg", "allowed_in": "Raman", "gruneisen_parameter": null, "slope_cm-1_per_GPa": null, "kinetic_energy_and_motion": "O 100%; stretches Mn–O"}, {"frequency_cm-1": 504, "symmetry": "A1u", "allowed_in": "neither Raman nor infrared", "gruneisen_parameter": null, "slope_cm-1_per_GPa": null, "kinetic_energy_and_motion": "O 93%; stretches Mn–O"}, {"frequency_cm-1": 534, "symmetry": "B1g", "allowed_in": "Raman", "gruneisen_parameter": null, "slope_cm-1_per_GPa": null, "kinetic_energy_and_motion": "O 99%"}, {"frequency_cm-1": 549, "symmetry": "Eu", "allowed_in": "infrared", "gruneisen_parameter": null, "slope_cm-1_per_GPa": null, "kinetic_energy_and_motion": "O 67%, Mn 33%; stretches Mn–O"}, {"frequency_cm-1": 570, "symmetry": "A2u", "allowed_in": "infrared", "gruneisen_parameter": null, "slope_cm-1_per_GPa": null, "kinetic_energy_and_motion": "O 81%, Mn 19%; stretches Mn–O"}, {"frequency_cm-1": 588, "symmetry": "A1g", "allowed_in": "Raman", "gruneisen_parameter": null, "slope_cm-1_per_GPa": null, "kinetic_energy_and_motion": "O 100%; stretches Cu–O and Mn–O"}, {"frequency_cm-1": 610, "symmetry": "B2u", "allowed_in": "neither Raman nor infrared", "gruneisen_parameter": null, "slope_cm-1_per_GPa": null, "kinetic_energy_and_motion": "O 92%; stretches Mn–O and Cu–O"}], "bulk_modulus_GPa": 161, "percent_change_of_axes_for_1_percent_of_volume": {"a": 0.28, "c": 0.44}}, "measured": ["Measured on CuMn2O4 (Fd-3m): bulk modulus 198 GPa."], "ground_state": {"method": "r²SCAN+U", "program": "dft", "energy_above_hull_meV_per_atom": 33, "magnetic_order": "ferrimagnetic", "kind_of_order_is_decided_in_this_method": false}, "notes_on_the_results": {"notes": ["The line at 78 cm⁻¹ would turn imaginary within the range of volume, so its slope holds only close to the relaxed crystal.", "If it's really a metal, free electrons largely hide the infrared lines.", "An imaginary frequency means that in r²SCAN+U the crystal would distort along that vibration. Moving the atoms along the vibration at 116i cm⁻¹ would lower the space group to Imma.", "No shift counts as a value, since the structure is unstable as calculated.", "Its harmonic spectrum, by frozen waves, has a mode of 109i cm⁻¹ at Γ, so the crystal may distort at 0 K, and all of this is for the undistorted structure. r²SCAN can invent an imaginary mode in a magnetic metal: in our test it gave a stable ferromagnet (hcp Co) a large one, in two programs.", "The remaining notes are on the crystal's structure and ground state.", "The crystal's relaxation began in space group Fd-3m with 14 atoms in the primitive cell, and didn't keep that symmetry.", "The crystal comes out as a metal with its U, which suits insulators: a U favours moments, and an order of charges or orbitals that would open a gap can be missed."]}, "run_times": {"this_property": ["r²SCAN+U relaxation in a fixed cell, 5 runs (14 atoms, 600 k-points, spin-polarised): from 12 s (1 step) to 28 s (4 steps) on 16 vCPUs (AMD EPYC), summing to 95 s.", "r²SCAN+U finite-difference Γ-point phonons with their ground state, 3 runs (14 atoms, 600 k-points, spin-polarised): 13 to 14 min each on 16 vCPUs (AMD EPYC), summing to 41 min.", "Together these used 11 vCPU-hours."]}}